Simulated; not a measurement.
{"series": "Rh(cyclo[CH2CHCHCHCHCH])(EtCp)* (EtCp is ethylcyclopentadienyl, C7H9), on the clean faces of conductors", "what_changes": "the face", "about": "These values are gathered from the members' own records, and the series may have further members that aren't given here. A pair of members is compared in the methods that have both. The methods disagree on it if two put it in opposite orders, each by more than any stated margin, and it's otherwise too close to tell if one is within that margin. Signs are counted likewise. A percentage is null where the mean size is within the margin. Agreement between methods doesn't show that they're right.", "quantities": [{"quantity": "the energy of Rh(solid) + 13 CH4(g) → Rh(cyclo[CH2CHCHCHCHCH])(EtCp)* + 18 H2(g), in eV", "methods_and_checks": ["Plane-wave PAW DFT. rev-vdW-DF2 made the structures and vibrations, from starts that learned potentials proposed, and r²SCAN+rVV10, optB88-vdW and RPBE are single points on those structures. optB88-vdW is close kin to rev-vdW-DF2, so their agreement shows little, and RPBE has no dispersion, so it binds large fragments too weakly. A star marks what is adsorbed. Each fragment is alone in its cell on a clean face, where a film that grows is crowded and rough. Energies are electronic, with no zero-point energy unless they say so. Against 9 binding energies of H, O and small molecules on Ru, Rh and Ir, derived from measurements, the mean absolute error was 0.33 eV (29% of the mean size) in rev-vdW-DF2, 0.49 (43%) in r²SCAN+rVV10, 0.33 (29%) in optB88-vdW and 0.29 (25%) in RPBE. In rev-vdW-DF2, all of them were too strong. RPBE's error is mostly that of NH₃ and two alkanes, which it binds too weakly or not at all. In rev-vdW-DF2, 7 differences between them of over 0.2 eV (0.61 on average) were 25% off, and 100% had the right sign. So rev-vdW-DF2 missed our pass mark (0.2 eV and 25%, with differences under 50% off and 85% right in sign). Trends between faces are barely tested. No measured case had a halogen, a precursor or a large ligand, or was on Mo or a compound. In all 26 whole reactions that were checked against tabulated enthalpies (of metal halides, carbonyls and RuO₄), all four methods put the way from the gaseous precursor to the film too far uphill, by a mean 1.6 to 1.9 eV a molecule (47% to 57% of the mean size). Their spread doesn't show this error, and how it's shared among the steps is unknown."], "members": [{"member": "Rh(100)", "note": "It has a ring that lies on the slab, and holds its Rh by only one carbon, so it's well on the way to splitting. In DFT 1 of its 5 starts didn't stay whole, and the lowest of those became Rh(cyclo[CH2CHCHCHCHCH])* + (EtCp)*, so this minimum may be a high and short-lived one, whose energy is no guide to how strongly the face binds it.", "rev-vdW-DF2": 8.89, "r²SCAN+rVV10": 9.8, "optB88-vdW": 9.05, "RPBE": 14.03}, {"member": "Rh(111)", "note": "It has a ring that lies on the slab, and holds its Rh by only one carbon, so it's well on the way to splitting.", "rev-vdW-DF2": 10.48, "r²SCAN+rVV10": 11.53, "optB88-vdW": 10.55, "RPBE": 15.45}, {"member": "Rh(211)", "note": "It is 0.75 eV higher in rev-vdW-DF2 in the lowest pose found with no bond past the usual limit. It has a ring that lies on the slab, and holds its Rh by only one carbon, so it's well on the way to splitting. In DFT 1 of its 6 starts didn't stay whole, and the lowest of those became Rh(cyclo[CH2CHCHCHCHCH])* + (EtCp)*, so this minimum may be a high and short-lived one, whose energy is no guide to how strongly the face binds it.", "rev-vdW-DF2": 8.96, "r²SCAN+rVV10": 9.98, "optB88-vdW": 9.06, "RPBE": 13.69}], "agreement": {"margin": 0.05, "all methods but RPBE": {"on_each_member's_sign": {"agree": 3, "disagree": 0}, "on_each_pair's_order": {"agree": 2, "disagree": 0, "too_close_to_tell": 1}}, "all methods": {"on_each_member's_sign": {"agree": 3, "disagree": 0}, "on_each_pair's_order": {"agree": 2, "disagree": 1}}, "r²SCAN+rVV10 against rev-vdW-DF2": {"on_each_member's_sign": {"agree": 3, "disagree": 0}, "on_each_pair's_order": {"agree": 3, "disagree": 0}, "mean_difference": 0.993, "mean_absolute_difference_as_percent_of_the_mean_size": 10.5, "mean_absolute_difference_in_changes_between_members_as_percent_of_their_mean_size": 8.8}, "optB88-vdW against rev-vdW-DF2": {"on_each_member's_sign": {"agree": 3, "disagree": 0}, "on_each_pair's_order": {"agree": 2, "disagree": 0, "too_close_to_tell": 1}, "mean_difference": 0.11, "mean_absolute_difference_as_percent_of_the_mean_size": 1.2, "mean_absolute_difference_in_changes_between_members_as_percent_of_their_mean_size": 5.7}, "RPBE against rev-vdW-DF2": {"on_each_member's_sign": {"agree": 3, "disagree": 0}, "on_each_pair's_order": {"agree": 2, "disagree": 1}, "mean_difference": 4.95, "mean_absolute_difference_as_percent_of_the_mean_size": 52.4, "mean_absolute_difference_in_changes_between_members_as_percent_of_their_mean_size": 25.8}}}]}